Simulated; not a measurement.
{"formula": "Y11Rh4In9", "space_group": "Cmmm", "property": "orbital make-up of the electronic states", "method": {"name": "r²SCAN, with Löwdin's projections of the states", "program": "our DFT code", "known_error": "In our tests on 61 crystals, our DFT code and VASP agreed within 0.05 eV on a centre and 1 point on a share nine times in ten, but another choice of orbitals often changes a share by 10 to 60% of itself, and typically moves a centre by 0.1 eV, or by 0.3 for an early metal's d and 0.7 for a metal's p."}, "notes": ["Our DFT code projects the states on free atoms' orbitals, made orthogonal by Löwdin's method, and our own script averages over energy, so counts and shares are approximate.", "A shell's centre is the mean energy of the middle 80% of its filled states, over all its element's atoms, and its marks are the means around their 10% and 90% points. Its count includes its share of the bonds, so a formally empty shell has one too.", "Energies are from the Fermi level, and states are counted down to −12 eV, or −17 for Y 4d, In 5s and In 5p. A shell may have gaps between its marks, so its centre is a mean and needn't be a level. Weight in a distant band can pull a mark far out, and the centre too.", "Densities of states are of both spins, and are converged to about 5%, except beside narrow peaks and in dips. Those at the Fermi level are averaged over about 0.1 eV, so beside a steep edge they take in its tail.", "The rest of the states lies in shells that aren't named, such as most elements' outer s, or in no orbital, as between the atoms. Most metals' empty p shells aren't projected on, so their neighbours' counts and shares take in part of that weight.", "The d shell of Y is wide enough to take in part of the neighbours' states, so its weight in the filled states and at the Fermi level can be too high.", "These states are calculated without spin–orbit coupling, which would split In 5p."], "values": {"filled_shells": {"Y 4d": {"electrons_per_atom": 2.0, "centre_eV": -2.04, "lower_mark_eV": -5.1, "upper_mark_eV": -0.4}, "Rh 4d": {"electrons_per_atom": 8.4, "centre_eV": -2.35, "lower_mark_eV": -3.1, "upper_mark_eV": -1.2}, "In 5s": {"electrons_per_atom": 1.1, "centre_eV": -5.81, "lower_mark_eV": -7.3, "upper_mark_eV": -2.8}, "In 5p": {"electrons_per_atom": 2.3, "centre_eV": -2.11, "lower_mark_eV": -5.0, "upper_mark_eV": -0.5}}, "states_at_the_fermi_level_per_eV_per_atom": 0.5, "mean_states_per_eV_per_atom_in_ranges_from_the_fermi_level": {"−1.5 to 0 eV": 0.66, "−0.3 to 0 eV": 0.49, "0 to 0.3 eV": 0.51, "0 to 1.5 eV": 0.54}, "shares_at_the_fermi_level_percent": {"Y 4d": 59, "In 5p": 23, "Rh 4d": 9, "In 5s": 2, "the rest": 8}, "states_at_the_fermi_level_per_eV_per_atom_of_its_element": {"Y 4d": 0.65, "Rh 4d": 0.26, "In 5s": 0.022, "In 5p": 0.31}}, "structure": {"cell": {"a": 14.555, "b": 21.781, "c": 3.676}, "sites": [["Y", "2a", 0, 0, 0], ["Y", "4g", 0.3119, 0, 0], ["Y", "4i", 0, 0.1624, 0], ["Y", "4i", 0, 0.3749, 0], ["Y", "8p", 0.2464, 0.1689, 0], ["Rh", "8q", 0.154, 0.3982, 0.5], ["In", "2c", 0.5, 0, 0.5], ["In", "8q", 0.1042, 0.2643, 0.5], ["In", "8q", 0.1475, 0.0706, 0.5]], "relaxed_in": "r²SCAN", "starting_structure": "a calculated one from the Alexandria database"}, "ground_state": {"method": "r²SCAN", "program": "our DFT code", "energy_above_hull_meV_per_atom": 0, "magnetic_order": "none"}, "notes_on_the_results": {"notes": ["Within 1.5 eV of the Fermi level the density of states, per eV and atom and averaged over about 0.1 eV, is highest (0.78) at −1.10 eV. Within 1.5 eV of the Fermi level it is lowest (0.46) at −0.15 eV."]}, "run_times": {"this_property": ["Our DFT code, r²SCAN single point with density of states (24 atoms, 90 k-points, 648-point k-mesh for the density of states): 74 s on 16 vCPUs (AMD EPYC)."]}}